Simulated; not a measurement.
{"material": "amorphous Er₀.₆Si₀.₄O₁.₇ on GaN", "family": "amorphous insulators on GaN and silicon carbide", "design": {"channel": "GaN", "host": "Er", "guest": "Si", "share": 0.4, "nitrogen": 0}, "what": "one cell of amorphous Er₀.₆Si₀.₄O₁.₇", "formula": "Er24O68Si16", "method": "Quenched from the melt with the learned potential PET-MAD, which also gave the vibrations, and relaxed with its cell in r²SCAN (our DFT code). The gap with vibrations is from one snapshot, so its difference from the gap at rest is noisy. A gap is at Γ. It passes over one filled level for every 20 anions, and up to as many empty ones that are spread over fewer than ten atoms. The optical permittivity is from r²SCAN in VASP.", "check_against_measurements": {"summary": "Barriers for holes were compared with 18 photoemission values from three groups, mostly of simple oxides on GaN. A change of insulator within one group's values was 0.63 eV off, against 1.03 eV for predicting no change, but among the metal oxides alone it was hardly better than predicting no change. Barriers for electrons failed the same check (1.6 eV off, no better than no change), and oxynitrides, the interface's own dipole and the other properties are unchecked.", "properties": {"barrier for holes": {"bar": "missed, with an error in a change of 0.63 eV, where 0.5 was allowed and predicting no change gives 1.03", "least_change_taken_as_resolved": "0.65 eV"}}, "failed": {"barrier for electrons": "an error in a change of 1.63 eV, against a bar of 0.50 and 1.60 for predicting no change"}}, "known_limit": "Against 12 measured cases on GaN and SiC, ten of this method's conduction edges were within about 0.8 eV, as often high as low. MgO's was about 3 eV too low, and that of an oxide of Al and Ti 1.5 eV too high. So a change in the barrier for electrons between insulators was no better than predicting none. Where our DFT code holds a lanthanide's 4f shell in the core, it uses pslibrary's PAW files with an added f projector. That projector was set by agreement with VASP, so a repeat in VASP isn't wholly independent.", "caveats": ["The learned potential treated Er as Y. DFT has Er with its 4f shell in the core, so the edges leave out any 4f levels.", "By our own rule, a cell is partly crystallised if its cations' strongest Bragg peak is over half a perfect crystal's. Glassy ones have 0.15 to 0.4 of it, and some lie between.", "The hybrid's gaps of these glasses can miss those of real films by about 2 eV either way. Silica's is 9.9 eV against a measured 8.9 (Afanas'ev and Stesmans, 2000), and MgO's barriers on GaN are 2.3 eV for holes and 0.1 for electrons, against a measured 1.2 and 2.8 (Supardan and colleagues, 2019)."], "quench_ps": 13.8, "partly_crystallised": false, "density_g_cm3": 6.029, "optical_permittivity_zz": 3.043, "gap_ev": {"r2scan": 4.513, "hse06": 5.565, "dielectric_dependent_pbe0": 7.037, "dielectric_dependent_pbe0_with_vibrations": 6.828}, "cations": {"Er": {"anions_around": 6.208, "median_bond_angstrom": 2.259}, "Si": {"anions_around": 4.0, "median_bond_angstrom": 1.626}}, "largest_force_left_ev_angstrom": 0.061, "structure_from_learned_potential": {"lattice_angstrom": [[11.602, 0.0, 0.0], [0.0, 11.602, 0.0], [0.0, 0.0, 11.602]], "sites_fractional": [["O", 0.0673, 0.3519, 0.4168], ["Er", 0.5889, 0.6647, 0.0556], ["O", 0.4233, 0.6452, 0.9749], ["O", 0.6503, 0.061, 0.0022], ["Er", 0.0331, 0.48, 0.0852], ["Er", 0.3471, 0.6795, 0.5735], ["O", 0.1411, 0.3818, 0.7457], ["O", 0.1788, 0.0174, 0.6488], ["Er", 0.2879, 0.9155, 0.7657], ["O", 0.765, 0.3584, 0.3837], ["O", 0.1421, 0.5483, 0.3186], ["Si", 0.2868, 0.32, 0.1859], ["Er", 0.5863, 0.1083, 0.8336], ["O", 0.8639, 0.403, 0.7291], ["O", 0.13, 0.9245, 0.3308], ["O", 0.8658, 0.3725, 0.0639], ["Er", 0.0506, 0.0312, 0.1945], ["Er", 0.7607, 0.4383, 0.208], ["O", 0.9291, 0.9228, 0.8293], ["O", 0.8654, 0.9044, 0.6023], ["O", 0.2306, 0.2427, 0.5369], ["O", 0.4991, 0.657, 0.2184], ["O", 0.732, 0.2105, 0.54], ["O", 0.6713, 0.8422, 0.0554], ["O", 0.666, 0.2777, 0.1606], ["Er", 0.417, 0.1971, 0.5078], ["Si", 0.1704, 0.7576, 0.0637], ["O", 0.3502, 0.0383, 0.4246], ["O", 0.5158, 0.6089, 0.5325], ["O", 0.1459, 0.0136, 0.8906], ["O", 0.9035, 0.6531, 0.1108], ["O", 0.2754, 0.2813, 0.3244], ["O", 0.6565, 0.6061, 0.7187], ["Er", 0.3191, 0.6035, 0.2211], ["Si", 0.3986, 0.2719, 0.791], ["Si", 0.7806, 0.9361, 0.294], ["O", 0.3091, 0.6918, 0.3932], ["O", 0.3747, 0.8731, 0.5908], ["O", 0.9898, 0.5434, 0.5029], ["O", 0.8578, 0.0229, 0.375], ["Si", 0.2505, 0.4688, 0.7445], ["O", 0.4211, 0.0077, 0.8582], ["Er", 0.5873, 0.7113, 0.371], ["Si", 0.3211, 0.6694, 0.8858], ["O", 0.7449, 0.0401, 0.7246], ["O", 0.4774, 0.8647, 0.3833], ["O", 0.3664, 0.2254, 0.1189], ["O", 0.7358, 0.2481, 0.8758], ["Si", 0.0325, 0.4877, 0.3799], ["Er", 0.8383, 0.2256, 0.7128], ["O", 0.4778, 0.9656, 0.1255], ["Si", 0.4353, 0.9447, 0.4883], ["Er", 0.5198, 0.3407, 0.076], ["Er", 0.9101, 0.2233, 0.3875], ["O", 0.7593, 0.6577, 0.9136], ["O", 0.5458, 0.2948, 0.4285], ["Er", 0.7953, 0.4457, 0.9083], ["Si", 0.8246, 0.9235, 0.734], ["O", 0.4715, 0.2047, 0.6923], ["Er", 0.8993, 0.7157, 0.5254], ["O", 0.8785, 0.6671, 0.7123], ["O", 0.3545, 0.7297, 0.7644], ["Si", 0.6391, 0.5656, 0.5834], ["Si", 0.6133, 0.9647, 0.0971], ["O", 0.1645, 0.3477, 0.1299], ["O", 0.4792, 0.2586, 0.9061], ["O", 0.2218, 0.0401, 0.1354], ["Si", 0.0081, 0.0323, 0.8948], ["Er", 0.3133, 0.1005, 0.9867], ["O", 0.9693, 0.1572, 0.5774], ["O", 0.1636, 0.6197, 0.0846], ["Er", 0.723, 0.019, 0.5237], ["O", 0.9412, 0.7038, 0.3406], ["O", 0.2555, 0.7879, 0.1733], ["O", 0.9399, 0.0288, 0.018], ["Er", 0.0044, 0.5145, 0.7219], ["Er", 0.3328, 0.944, 0.2506], ["Si", 0.858, 0.7007, 0.2323], ["Er", 0.1316, 0.7425, 0.3613], ["Er", 0.7996, 0.1862, 0.0647], ["Er", 0.1307, 0.1903, 0.7028], ["O", 0.9407, 0.4659, 0.2744], ["O", 0.0949, 0.1421, 0.3728], ["O", 0.2792, 0.2089, 0.8247], ["O", 0.2478, 0.5513, 0.8594], ["Er", 0.8734, 0.8127, 0.0066], ["O", 0.6441, 0.4862, 0.0485], ["O", 0.7169, 0.8622, 0.3937], ["Si", 0.6695, 0.3251, 0.479], ["O", 0.2282, 0.5509, 0.6356], ["O", 0.2356, 0.7747, 0.937], ["O", 0.3745, 0.402, 0.7451], ["O", 0.7255, 0.6374, 0.5016], ["Er", 0.0655, 0.9867, 0.507], ["O", 0.9196, 0.1726, 0.2104], ["O", 0.9786, 0.1485, 0.8232], ["O", 0.7309, 0.6455, 0.2486], ["O", 0.0721, 0.7962, 0.5271], ["Si", 0.7566, 0.6853, 0.7778], ["O", 0.5381, 0.0279, 0.5387], ["O", 0.6554, 0.4272, 0.5764], ["Si", 0.1692, 0.2535, 0.4122], ["O", 0.732, 0.8253, 0.7725], ["O", 0.3787, 0.4283, 0.1824], ["O", 0.6939, 0.007, 0.2108], ["O", 0.8524, 0.8487, 0.2071], ["O", 0.9725, 0.5148, 0.9063], ["O", 0.0543, 0.8331, 0.0662]]}, "structure_after_r2scan": {"lattice_angstrom": [[11.295, 0.111, -0.293], [0.111, 11.753, -0.266], [-0.293, -0.266, 11.533]], "sites_fractional": [["O", 0.065, 0.3532, 0.4122], ["Er", 0.5773, 0.6595, 0.05], ["O", 0.4172, 0.6384, 0.9469], ["O", 0.6604, 0.0509, 0.0006], ["Er", 0.0263, 0.4843, 0.1092], ["Er", 0.3551, 0.6792, 0.5668], ["O", 0.1457, 0.3856, 0.7155], ["O", 0.1888, 0.0288, 0.6369], ["Er", 0.2933, 0.9253, 0.7509], ["O", 0.7603, 0.3508, 0.382], ["O", 0.1368, 0.5488, 0.3136], ["Si", 0.2838, 0.3212, 0.1901], ["Er", 0.5902, 0.1017, 0.8325], ["O", 0.8644, 0.3973, 0.7428], ["O", 0.1312, 0.9271, 0.3232], ["O", 0.8612, 0.3721, 0.0756], ["Er", 0.0502, 0.0411, 0.1939], ["Er", 0.7525, 0.4369, 0.213], ["O", 0.9404, 0.9266, 0.8387], ["O", 0.8602, 0.8906, 0.6111], ["O", 0.2359, 0.2443, 0.5374], ["O", 0.4907, 0.6588, 0.2086], ["O", 0.7332, 0.2131, 0.5437], ["O", 0.6563, 0.8358, 0.0528], ["O", 0.6592, 0.281, 0.1558], ["Er", 0.4208, 0.1924, 0.5138], ["Si", 0.1618, 0.754, 0.0636], ["O", 0.3483, 0.0373, 0.4251], ["O", 0.5228, 0.6179, 0.5081], ["O", 0.1626, 0.0055, 0.8906], ["O", 0.901, 0.6542, 0.1141], ["O", 0.277, 0.2776, 0.325], ["O", 0.6535, 0.6225, 0.7045], ["Er", 0.3128, 0.6032, 0.2243], ["Si", 0.3954, 0.2632, 0.8072], ["Si", 0.7751, 0.9356, 0.2967], ["O", 0.3041, 0.6939, 0.3913], ["O", 0.3893, 0.8725, 0.5869], ["O", 0.0089, 0.5495, 0.5118], ["O", 0.8598, 0.0215, 0.38], ["Si", 0.2632, 0.4637, 0.7274], ["O", 0.4316, 0.005, 0.8514], ["Er", 0.589, 0.7167, 0.3633], ["Si", 0.3034, 0.6748, 0.8682], ["O", 0.7499, 0.0381, 0.7288], ["O", 0.4748, 0.8658, 0.3735], ["O", 0.3613, 0.2318, 0.1129], ["O", 0.7399, 0.245, 0.8774], ["Si", 0.0353, 0.4908, 0.3854], ["Er", 0.8402, 0.2233, 0.72], ["O", 0.4652, 0.9773, 0.1091], ["Si", 0.44, 0.9443, 0.4855], ["Er", 0.5094, 0.3469, 0.0754], ["Er", 0.9056, 0.2195, 0.3956], ["O", 0.7549, 0.6473, 0.9135], ["O", 0.538, 0.2908, 0.4317], ["Er", 0.7889, 0.4381, 0.9182], ["Si", 0.8296, 0.9208, 0.7437], ["O", 0.4663, 0.2045, 0.6999], ["Er", 0.917, 0.7116, 0.5371], ["O", 0.8865, 0.6626, 0.7229], ["O", 0.3299, 0.7403, 0.7521], ["Si", 0.6473, 0.5732, 0.5685], ["Si", 0.6065, 0.9641, 0.0907], ["O", 0.1546, 0.3501, 0.1373], ["O", 0.4858, 0.2398, 0.9188], ["O", 0.2219, 0.0474, 0.1372], ["Si", 0.0233, 0.0377, 0.8953], ["Er", 0.3245, 0.0886, 0.9928], ["O", 0.967, 0.1507, 0.5744], ["O", 0.1577, 0.6186, 0.0868], ["Er", 0.7345, 0.0194, 0.5286], ["O", 0.9362, 0.7089, 0.3495], ["O", 0.254, 0.788, 0.1739], ["O", 0.9602, 0.0593, 0.0176], ["Er", 0.0054, 0.5096, 0.7572], ["Er", 0.3294, 0.9452, 0.2472], ["Si", 0.8521, 0.7017, 0.2352], ["Er", 0.1274, 0.7504, 0.3529], ["Er", 0.799, 0.1904, 0.065], ["Er", 0.1325, 0.1952, 0.6939], ["O", 0.9288, 0.4781, 0.2843], ["O", 0.0941, 0.1438, 0.3724], ["O", 0.2741, 0.2018, 0.8326], ["O", 0.2183, 0.5663, 0.8212], ["Er", 0.8583, 0.8021, 0.008], ["O", 0.6368, 0.4847, 0.0467], ["O", 0.7141, 0.8668, 0.395], ["Si", 0.6675, 0.3242, 0.479], ["O", 0.3003, 0.5175, 0.6121], ["O", 0.2197, 0.7675, 0.9377], ["O", 0.3748, 0.3982, 0.7928], ["O", 0.7395, 0.6388, 0.4945], ["Er", 0.0702, 0.9914, 0.4953], ["O", 0.9067, 0.1693, 0.2197], ["O", 0.9937, 0.1462, 0.8146], ["O", 0.7236, 0.646, 0.2423], ["O", 0.082, 0.8069, 0.5213], ["Si", 0.7595, 0.684, 0.781], ["O", 0.5467, 0.0277, 0.539], ["O", 0.6601, 0.4361, 0.5695], ["Si", 0.1712, 0.2555, 0.4106], ["O", 0.7463, 0.8252, 0.7974], ["O", 0.3751, 0.4295, 0.1932], ["O", 0.6802, 0.0035, 0.2152], ["O", 0.8438, 0.8457, 0.2076], ["O", 0.9681, 0.5047, 0.9289], ["O", 0.0418, 0.8309, 0.0665]]}, "run_times": ["r²SCAN and HSE06 on the channel's crystal in our DFT code (4 atoms): 11 s on 16 vCPUs (Intel Xeon).", "melt, quench and vibrations of the glass with PET-MAD, 6 runs (108 atoms): 852 to 1,133 s each on 4 vCPUs (Intel Xeon).", "r²SCAN relaxation of the glass in our DFT code, 6 runs (108 atoms): 168 to 344 s each on 16 vCPUs (AMD EPYC).", "levels of the glass in our DFT code, once with HSE06 and twice with dielectric-dependent PBE0, 6 runs (108 atoms): 267 to 700 s each on 16 vCPUs (AMD EPYC, Intel Xeon).", "melt and quench of the insulator on the channel with PET-MAD, 10 runs (285 atoms): 665 to 1,857 s each on 16 vCPUs (AMD EPYC, Intel Xeon).", "r²SCAN relaxation of the stack in our DFT code, 10 runs (375 atoms): 741 to 1,275 s each on 16 vCPUs (Intel Xeon)."]}